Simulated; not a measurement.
{"formula": "La2NiAu3Sn4", "space_group": "P-4m2", "property": "plasma frequency and Fermi velocity", "method": {"name": "r²SCAN", "program": "The DFT code and BoltzTraP2 26.3.1", "known_error": "In our tests on 28 metals, its plasma frequencies missed the measured ones by 13% in the median and were mostly too high, most of all in the magnets Fe and FeSn, at 1.7 and 2.6 times the measured."}, "notes": ["BoltzTraP2 interpolated the bands from 3759 irreducible k-points. The sums over the Fermi surface are at 300 K, without spin–orbit coupling. The plasma frequency is Drude's, unscreened. All electrons are taken to have one mean free path λ, which isn't calculated. Correlations that make electrons heavier are left out."], "values": {"plasma_frequency_eV": 4.34, "rms_fermi_velocity_1e5_m_per_s": 6.09, "resistivity_times_mean_free_path_1e-16_ohm_m2": 17.1, "lowest_plasma_frequency_eV": 3.25, "highest_plasma_frequency_eV": 4.79, "resistivity_times_mean_free_path_along_best_axis_1e-16_ohm_m2": 13.9, "resistivity_times_mean_free_path_along_worst_axis_1e-16_ohm_m2": 31.5}, "structure": {"cell": {"a": 4.592, "c": 11.184}, "sites": [["La", "2g", 0, 0.5, 0.2298], ["Ni", "1a", 0, 0, 0], ["Au", "1b", 0.5, 0.5, 0], ["Au", "2g", 0, 0.5, 0.6432], ["Sn", "1c", 0.5, 0.5, 0.5], ["Sn", "1d", 0, 0, 0.5], ["Sn", "2g", 0, 0.5, 0.8807]], "relaxed_in": "r²SCAN", "starting_structure": "a calculated one from the Alexandria database"}, "ground_state": {"method": "r²SCAN", "program": "dft", "energy_above_hull_meV_per_atom": 55, "magnetic_order": "none"}, "notes_on_the_results": {"notes": ["The plasma frequency is 4.79 eV in the ab plane and 3.25 along c, with a root mean square of 4.34. On their own k-mesh, these sums have 0.46 states per eV and atom at the Fermi level.", "The resistivity times λ is 13.9 × 10⁻¹⁶ Ω m² in the ab plane and 31.5 along c, with a harmonic mean of 17.1."]}, "run_times": {"this_property": ["r²SCAN single point with band energies (10 atoms, 196 k-points, bands at 40 k-points): 29 s on 4 vCPUs (AMD EPYC).", "r²SCAN single point with band energies, 12 runs (10 atoms, 196 k-points): from 14 s (bands at 93 k-points) to 88 s (bands at 1,440 k-points) on 16 vCPUs (AMD EPYC), summing to 10 min.", "BoltzTraP2, band interpolation and Boltzmann transport, 5 runs (10 atoms, 5 bands): from 3 s (40 irreducible k-points) to 17 s (1,440 irreducible k-points) on 4 vCPUs (AMD EPYC), summing to 35 s.", "BoltzTraP2, band interpolation and Boltzmann transport (10 atoms, 5 bands, 3,759 irreducible k-points): 75 s on 32 vCPUs (AMD EPYC).", "Together these used 3.4 vCPU-hours."]}}